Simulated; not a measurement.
{"subject": "A step of wet etching: the Si–O bond of Si(GeH₃)₃–OH, attacked in water by H₃PO₄, with 3 further water molecules", "context": "The cluster is a free molecule that stands for one site of SiGe, with no lattice to hold it. The etchant is met in hot phosphoric acid. Clusters and etchants are crossed systematically, so this needn't be a workable etch, and one step's rate isn't a film's etch rate.", "cluster_smiles": "[GeH3][Si:1]([GeH3])([GeH3])[OH:2]", "etchant_smiles": "[OH:3]P(O)(O)=O", "numbered_atoms": "1 is the centre, 2 leaves it, and 3 or an atom like it attacks. Protons on N, O, S and halogens are free to move, so the names are of the starting forms.", "total_charge": 0, "method": {"search": "A learned potential (OrbMol-v2), with a correction for the solvent that we fitted to DFT, searched at random for the complexes, intermediates and saddles, with protons passing directly or by way of the other molecules. It kept only paths on which the named etchant breaks the named bond, though a water may bind the centre too, and which leave the cluster's other bonds whole. So an attack by another of the molecules, on another bond or on a capping group may be faster. Most of that search ran on a quicker network that we taught to copy the potential, which then refined the lowest. All structures are closed shells, so no path by way of radicals, or of the solid's own electrons and holes, was searched.", "structures_and_vibrations": "B3LYP-D4 in PySCF, in a C-PCM continuum of water with SMD's radii (but at least 2 Å for metals), then converged the lowest candidates, followed each saddle downhill to both its ends by relaxations in short steps, and gave the vibrations, by differences of its forces. Its basis is def2-SVP on H to F, and def2-TZVP on heavier atoms without the main groups' f functions, with diffuse functions on N, chalcogens and halogens. Every structure, vibration and energy here is from DFT or beyond. ", "energies": "Final energies are single points by PySCF, in the def2-TZVPD basis with density fitting, in SMD's continuum of water at 25 °C, with SMD18's radii for Br and I and at least 2 Å for each metal. Elements past Kr have def2's scalar-relativistic core potentials, and there is no other relativity, no spin–orbit coupling and no counterpoise correction. The second continuum is C-PCM, with 1.2 times the van der Waals radii (1.32 Å for H, and at least 2.4 Å for metals) and no surface tensions. The values in a vacuum are on the same structures. There most ions with two or more negative charges don't bind their last electrons, which only the basis holds in. CCSD(T) is a composite estimate of its basis limit in a vacuum, with ωB97M-V's solvation energy added: Hartree–Fock in quadruple zeta, MP2's correlation extrapolated from triple and quadruple zeta (both by PySCF), and Psi4's DLPNO-CCSD(T) less its local MP2 in triple zeta, with its normal cut-offs, but for a tight one on pairs and looser ones on triples. The bases are jun-cc-pV(n+d)Z for H, B to F and Al to Cl, cc-pwCVnZ for the d block, and aug-cc-pwCVnZ less its highest diffuse shell for the heavier p block, with core potentials from Cu on. The d block's outer cores and the heavier p block's d shells are correlated, and other cores are frozen. On 14 small reactions of ours, the local approximation was 0.014 eV (0.6% of their mean size) from canonical CCSD(T) on average, and at most 0.04 eV (3%), and bound every complex a little too weakly.", "charges_and_bond_orders": "Charges, Wiberg's bond orders (both in intrinsic atomic orbitals) and frontier levels are ωB97M-V's in SMD. Atoms are numbered by their lines in that point's own structure, and angles are in degrees.", "free_energies": "A free energy adds to each method's energy the zero-point and thermal terms of a rigid rotor and harmonic oscillator, with Grimme's free-rotor entropy for soft modes, at 1 mol/L. Each state is the lowest arrangement that was found for it, with no symmetry number or entropy of conformers, so values are for one bond. Changes of conformer and of hydrogen bonds, the moves of protons away from an intermediate's centre or within the reactants' and products' complexes, and a metal's uptake of water are all taken to be fast.", "barriers_and_rates": "The barrier is the largest rise in free energy along the path, from the separate reactants, their complex, or any intermediate that is reached before that rise's top. B3LYP-D4, with estimated thermal terms, judges which minima off the path are so reached. But where such a minimum seemed deep enough to raise the barrier, and its way in lay within about 30 kJ/mol of that top, ωB97M-V at 25 °C settles it for all methods. Every method's barrier is along the path that is lowest by ωB97M-V, which needn't be its own lowest. Rates are Eyring's, with no tunnelling or recrossing. The continuum is that of pure water at 25 °C at every temperature, which is a rough stand-in for a hot or concentrated bath, and its own entropy is counted in the energy. Bringing molecules together costs a gas's entropy here, so a barrier from the separate reactants probably grows too fast with temperature, by roughly 15 kJ/mol in 100 K, and these rates give no reliable activation energy."}, "known_errors": "These calculations missed their check against measurements, in every method. On 31 measured rates of molecules in water, ωB97M-V's barriers are 13 kJ/mol (17%) off on average, which is over a hundredfold in rate. It orders 49 of 53 clearly different pairs of molecules' rates rightly, but its differences are about as far off as the measured ones are large. Against 19 etch rates of Si, Ge and their compounds, each taken as one site's barrier, it's 27 kJ/mol (30%) off, and orders only 16 of 21 clear pairs rightly, so it doesn't predict selectivities. Its 22 activation energies are 30 kJ/mol (51%) too low on average. No molecule tested an oxidation, fluoride's attack on Si, or any bond of Si or Ge but Si–O, and nothing tested HfO₂, ZrO₂, a low-k film or any III–V compound but AlN. For Si–O bonds, ωB97M-V's barriers are 13 kJ/mol (19%) too high on average for four methylsiloxanes with H₃O⁺ and OH⁻, but 30 (30%) too low against six etch rates of silica. In our own tests, three new searches in place of the one, with an earlier and less thorough way of following them up, moved 102 barriers by 4 kJ/mol (6%) on average, 13 of them by over 10, and by at most 26. Converging and vibrating the structures again in a triple-zeta basis on every atom moved 21 smaller cases' barriers by 1.2 kJ/mol (1.4%) on average, and by at most 4. The forces leave out the grid's response. Adding it, on a finer grid, moved 34 structures' free energies by 0.3 kJ/mol on average (0.4% of a typical barrier), and by at most 3.", "separate_reactants": {"about": "The zero of every level is the cluster alone at 1 mol/L, and the etchant together with its waters at 1 mol/L, each in the continuum.", "cluster": {"centre": "Si2", "centre's_charge": 0.64, "centre's_neighbours": [{"atoms": "Si2–O1", "group": "OH, which leaves", "length_ang": 1.68, "bond_order": 0.74, "charge": -0.9, "hydrogen_bonds_accepted": 0}, {"atoms": "Si2–Ge3", "group": "GeH₃", "length_ang": 2.399, "bond_order": 0.94, "charge": 0.19, "angle_from_the_leaving_atom": 111}, {"atoms": "Si2–Ge4", "group": "GeH₃", "length_ang": 2.391, "bond_order": 0.97, "charge": 0.22, "angle_from_the_leaving_atom": 105}, {"atoms": "Si2–Ge5", "group": "GeH₃", "length_ang": 2.399, "bond_order": 0.94, "charge": 0.19, "angle_from_the_leaving_atom": 111}], "highest_filled_eV": -9.041, "lowest_empty_eV": 0.87}, "etchant_with_its_waters": {"molecules": "H₃PO₄ + 3 H₂O", "highest_filled_eV": -11.023, "imaginary_modes_counted_as_real_per_cm": ["14i"]}}, "mechanism": "direct: no adduct of the new group was found to lie on the path", "lowest_path_found": [{"point": "the reactants' complex", "molecules": "Ge₃SiH₁₀O + H₃PO₄ + 3 H₂O", "free_energy_at_25_C_kJ_per_mol": {"ωB97M-V": 22.4, "PBE0-D3(BJ)": 17.1, "r²SCAN-D4": 19.0, "LC-ωPBE-D3(BJ)": 20.0, "ωB97M-V in C-PCM": 24.0}, "energy_without_thermal_terms_by_ωB97M-V_kJ_per_mol": -41.1, "centre": "Si2", "centre's_charge": 0.6, "centre's_neighbours": [{"atoms": "Si2–O5", "group": "OH, which leaves", "length_ang": 1.687, "bond_order": 0.72, "charge": -0.86, "hydrogen_bonds_accepted": 1}, {"atoms": "Si2–Ge1", "group": "GeH₃", "length_ang": 2.397, "bond_order": 0.95, "charge": 0.21, "angle_from_the_leaving_atom": 109}, {"atoms": "Si2–Ge3", "group": "GeH₃", "length_ang": 2.389, "bond_order": 0.97, "charge": 0.23, "angle_from_the_leaving_atom": 106}, {"atoms": "Si2–Ge4", "group": "GeH₃", "length_ang": 2.401, "bond_order": 0.95, "charge": 0.19, "angle_from_the_leaving_atom": 110}]}, {"point": "saddle 1", "what": "Between the two ends of its descents, Si2–O10 forms, Si2–O5 breaks and H28 moves from O11 to O5.", "unstable_mode_per_cm": "386i", "that_mode_mostly_changes": ["O5–H28", "O11–H28"], "free_energy_at_25_C_kJ_per_mol": {"ωB97M-V": 67.8, "PBE0-D3(BJ)": 69.9, "r²SCAN-D4": 70.1, "LC-ωPBE-D3(BJ)": 63.6, "ωB97M-V in C-PCM": 73.5}, "energy_without_thermal_terms_by_ωB97M-V_kJ_per_mol": 5.8, "centre": "Si2", "centre's_charge": 0.57, "centre's_neighbours": [{"atoms": "Si2–O5", "group": "OH, which leaves", "length_ang": 1.829, "bond_order": 0.5, "charge": -0.8, "hydrogen_bonds_accepted": 1}, {"atoms": "Si2–Ge1", "group": "GeH₃", "length_ang": 2.391, "bond_order": 0.96, "charge": 0.22, "angle_from_the_leaving_atom": 98}, {"atoms": "Si2–Ge3", "group": "GeH₃", "length_ang": 2.391, "bond_order": 0.97, "charge": 0.24, "angle_from_the_leaving_atom": 92}, {"atoms": "Si2–Ge4", "group": "GeH₃", "length_ang": 2.387, "bond_order": 0.97, "charge": 0.24, "angle_from_the_leaving_atom": 98}, {"atoms": "Si2–O10", "group": "O(P)", "length_ang": 2.223, "bond_order": 0.23, "charge": -1.02, "hydrogen_bonds_accepted": 0, "angle_from_the_leaving_atom": 178}], "other_changing_bonds": [{"atoms": "O5–H28", "length_ang": 1.272, "bond_order": 0.36}, {"atoms": "O11–H28", "length_ang": 1.151, "bond_order": 0.47}]}, {"point": "the products' complex", "molecules": "Ge₃SiH₁₁PO₄ + 4 H₂O", "free_energy_at_25_C_kJ_per_mol": {"ωB97M-V": 10.3, "PBE0-D3(BJ)": 2.6, "r²SCAN-D4": 6.0, "LC-ωPBE-D3(BJ)": 5.7, "ωB97M-V in C-PCM": 13.3}, "energy_without_thermal_terms_by_ωB97M-V_kJ_per_mol": -55.4, "centre": "Si2", "centre's_charge": 0.57, "centre's_neighbours": [{"atoms": "Si2–O5", "group": "OH₂, which leaves", "length_ang": 5.317, "bond_order": 0, "charge": -0.79, "hydrogen_bonds_accepted": 1}, {"atoms": "Si2–Ge1", "group": "GeH₃", "length_ang": 2.395, "bond_order": 0.96, "charge": 0.22}, {"atoms": "Si2–Ge3", "group": "GeH₃", "length_ang": 2.389, "bond_order": 0.97, "charge": 0.24}, {"atoms": "Si2–Ge4", "group": "GeH₃", "length_ang": 2.395, "bond_order": 0.96, "charge": 0.22}, {"atoms": "Si2–O10", "group": "O(P)", "length_ang": 1.7, "bond_order": 0.66, "charge": -0.96, "hydrogen_bonds_accepted": 0}]}], "barrier": {"at_25_C_kJ_per_mol": {"ωB97M-V": 67.8, "PBE0-D3(BJ)": 69.9, "r²SCAN-D4": 70.1, "LC-ωPBE-D3(BJ)": 63.6, "ωB97M-V in C-PCM": 73.5}, "range_over_the_methods_kJ_per_mol": 9.9, "that_range_as_percent_of_ωB97M-V's_barrier": 15, "by_ωB97M-V_it_runs": "from the separate reactants to saddle 1", "its_parts_by_ωB97M-V_kJ_per_mol": {"energy_in_a_vacuum": -52.3, "the_continuum": 58.1, "zero_point_energy": 1.1, "thermal_enthalpy": -1.9, "minus_T_times_entropy": 62.8}, "the_same_rise_by_the_structures'_B3LYP-D4_kJ_per_mol": 72.7}, "rates": [{"celsius": 25, "barrier_by_ωB97M-V_kJ_per_mol": 67.8, "log10_of_the_rate_per_second_with_1_mol_per_L_of_etchant": {"ωB97M-V": 0.9, "PBE0-D3(BJ)": 0.5, "r²SCAN-D4": 0.5, "LC-ωPBE-D3(BJ)": 1.7, "ωB97M-V in C-PCM": -0.1}, "log10_of_the_dilute_rate_constant_from_the_separate_reactants_by_ωB97M-V_L_per_mol_s": 0.9}, {"celsius": 80, "barrier_by_ωB97M-V_kJ_per_mol": 79.6, "log10_of_the_rate_per_second_with_1_mol_per_L_of_etchant": {"ωB97M-V": 1.1, "PBE0-D3(BJ)": 0.8, "r²SCAN-D4": 0.8, "LC-ωPBE-D3(BJ)": 1.7, "ωB97M-V in C-PCM": 0.3}}, {"celsius": 160, "barrier_by_ωB97M-V_kJ_per_mol": 96.6, "log10_of_the_rate_per_second_with_1_mol_per_L_of_etchant": {"ωB97M-V": 1.3, "PBE0-D3(BJ)": 1.1, "r²SCAN-D4": 1.0, "LC-ωPBE-D3(BJ)": 1.8, "ωB97M-V in C-PCM": 0.6}}], "net_reaction": {"about": "That bond's reaction with the neutral reagent, between separate molecules in the continuum with no explicit water, each at 1 mol/L but for water, which is pure. Against eight measured equilibria, ωB97M-V's net reactions are 28 kJ/mol (109%) too favourable for the four in which HF replaces a borate's OH, and 6 (47%) off on average for the rest.", "smiles": "O=P(O)(O)O + O[Si]([GeH3])([GeH3])[GeH3] >> O + O=P(O)(O)O[Si]([GeH3])([GeH3])[GeH3]", "free_energy_at_25_C_kJ_per_mol": {"ωB97M-V": 1.7, "PBE0-D3(BJ)": 0.9, "r²SCAN-D4": 6.3, "LC-ωPBE-D3(BJ)": -3.6, "CCSD(T)": 0.3, "ωB97M-V in C-PCM": 11.8}, "energy_without_thermal_terms_by_ωB97M-V_kJ_per_mol": -21.6}, "other_saddles_or_held_points": {"about": "These are the structures' own B3LYP-D4 energies, with no thermal terms, above the reactants' complex. None is on the paths above.", "list": [{"between": ["the products' complex", "an adduct"], "is_a_saddle": true, "energy_kJ_per_mol": 75.8, "changing_bonds_ang": ["Si–O 1.88", "O–H 1.58", "O–H 1.22", "O–H 1.20"]}]}, "starts_in_the_search": 9947, "series": ["Si–OH, with H or GeH₃ on the centre, in which what changes is the number of GeH₃ groups on the centre", "Si(GeH₃)₃–OH with each etchant"], "structures_ang": {"the separate cluster": ["O -1.601 1.310 -0.637", "Si -0.357 0.302 -0.127", "Ge -1.096 -1.977 -0.010", "Ge 0.245 1.088 2.049", "Ge 1.526 0.444 -1.608", "H -1.980 1.153 -1.516", "H -2.286 -2.132 0.962", "H -1.546 -2.491 -1.396", "H 0.051 -2.884 0.485", "H -0.954 1.015 3.019", "H 0.738 2.549 1.998", "H 1.381 0.213 2.617", "H 2.654 -0.492 -1.122", "H 1.140 0.020 -3.042", "H 2.087 1.881 -1.673"], "the reactants' complex": ["Ge -3.016 -1.485 2.413", "Si -0.783 -1.063 1.652", "Ge 0.642 -2.938 2.054", "Ge 0.054 0.916 2.724", "O -0.804 -0.846 -0.020", "O 2.052 0.968 -0.336", "P 2.531 -0.245 -1.209", "O 1.248 -1.084 -1.574", "O 3.608 -1.001 -0.533", "O 3.041 0.295 -2.603", "O -2.183 1.330 -0.796", "O 0.282 2.443 -1.457", "O 1.161 1.591 -3.977", "H -3.024 -1.746 3.934", "H -3.627 -2.715 1.707", "H -3.930 -0.272 2.132", "H 2.088 -2.643 1.610", "H 0.141 -4.186 1.299", "H 0.650 -3.253 3.564", "H 1.593 0.934 2.816", "H -0.508 1.022 4.159", "H -0.399 2.168 1.942", "H -1.341 -0.077 -0.351", "H -2.639 1.759 -0.053", "H 0.459 -1.004 -0.943", "H 1.322 1.563 -0.751", "H -0.619 2.096 -1.265", "H 2.354 0.771 -3.156", "H -2.860 1.215 -1.482", "H 0.453 2.227 -2.400", "H 0.575 1.007 -4.486", "H 1.480 2.252 -4.613"], "saddle 1": ["Ge -0.212 1.774 -1.214", "Si 0.953 -0.241 -0.669", "Ge 0.743 -1.511 1.346", "Ge 1.812 -1.451 -2.539", "O 2.522 0.503 -0.095", "O -2.887 -0.652 0.220", "P -2.364 -1.356 -0.986", "O -2.711 -2.912 -0.777", "O -3.175 -0.924 -2.307", "O -0.919 -1.207 -1.379", "O 2.472 1.943 1.852", "O 0.046 2.597 2.308", "O -1.853 0.687 2.322", "H 0.659 3.022 -0.938", "H -0.547 1.770 -2.724", "H -1.542 1.950 -0.458", "H 1.805 -2.638 1.287", "H -0.627 -2.176 1.555", "H 1.072 -0.664 2.594", "H 3.325 -1.195 -2.747", "H 1.089 -1.055 -3.845", "H 1.621 -2.971 -2.345", "H 3.082 0.914 -0.774", "H -2.164 0.193 1.521", "H -2.369 -3.492 -1.479", "H -4.141 -0.928 -2.195", "H 2.791 1.442 2.622", "H 2.513 1.256 0.930", "H 1.487 2.187 2.039", "H -0.238 3.266 1.666", "H -0.631 1.869 2.248", "H -1.612 0.000 2.961"], "the products' complex": ["Ge 3.132 0.306 -0.933", "Si 1.474 -0.415 0.637", "Ge 1.527 -2.785 0.929", "Ge 1.692 0.722 2.735", "O -1.935 -0.520 -3.442", "O -2.235 0.662 -0.958", "P -0.936 1.145 -0.401", "O -1.055 2.053 0.860", "O -0.090 2.031 -1.365", "O -0.069 -0.111 -0.011", "O 0.346 0.942 -3.629", "O -3.753 -0.582 1.001", "O -2.371 0.965 2.758", "H 2.878 -0.327 -2.317", "H 3.150 1.839 -1.088", "H 4.519 -0.154 -0.437", "H 0.413 -3.232 1.897", "H 1.322 -3.499 -0.422", "H 2.890 -3.207 1.512", "H 3.008 0.268 3.401", "H 0.522 0.361 3.673", "H 1.736 2.252 2.559", "H -2.131 -0.179 -2.537", "H -3.261 -0.222 0.225", "H -1.573 1.641 1.653", "H 0.118 1.612 -2.287", "H 1.132 0.376 -3.556", "H -0.429 0.319 -3.668", "H -3.541 -1.528 1.018", "H -1.817 -1.476 -3.332", "H -2.906 0.311 2.235", "H -1.756 0.435 3.290"]}, "run_times": ["search by a learned potential (OrbMol-v2) plus a model of solvation (32 atoms): 804 s on 32 vCPUs (AMD EPYC).", "convergence of saddles, with the descents to their ends, by B3LYP-D4 in C-PCM water, in PySCF, 5 runs (32 atoms): 560 to 4,585 s each on 16 vCPUs (AMD EPYC).", "relaxation of the lowest candidates by B3LYP-D4 in C-PCM water, in PySCF, 2 runs (32 atoms): 864 to 1,151 s each on 16 vCPUs (AMD EPYC, Intel Xeon).", "vibrations by B3LYP-D4 in C-PCM water, in PySCF, 4 runs (32 atoms): 1,425 to 2,659 s each on 32 vCPUs (AMD EPYC).", "def2-TZVPD single points in PySCF, in four functionals in SMD water, and in ωB97M-V also in C-PCM and a vacuum, 4 runs (32 atoms): 1,162 to 1,354 s each on 8 vCPUs (AMD EPYC).", "search by a learned potential (OrbMol-v2) plus a model of solvation, 3 runs (15 to 20 atoms): 23 to 428 s each on 16 vCPUs (AMD EPYC, Intel Xeon).", "relaxation of the lowest candidates by B3LYP-D4 in C-PCM water, in PySCF, 2 runs (15 to 20 atoms): 36 to 528 s each on 8 vCPUs (AMD EPYC, Intel Xeon).", "vibrations by B3LYP-D4 in C-PCM water, in PySCF, 3 runs (15 to 20 atoms): 199 to 819 s each on 16 vCPUs (AMD EPYC, Intel Xeon).", "relaxation of the lowest candidates by B3LYP-D4 in C-PCM water, in PySCF, 3 runs (3 to 17 atoms): 17 to 276 s each on 4 vCPUs (AMD EPYC).", "search by a learned potential (OrbMol-v2) plus a model of solvation, 2 runs (3 to 8 atoms): 10 to 161 s each on 4 vCPUs (AMD EPYC).", "vibrations by B3LYP-D4 in C-PCM water, in PySCF, 2 runs (3 to 8 atoms): 7 to 79 s each on 4 vCPUs (AMD EPYC).", "def2-TZVPD single points in PySCF, in four functionals in SMD water, and in ωB97M-V also in C-PCM and a vacuum, 5 runs (3 to 20 atoms): 18 to 781 s each on 4 vCPUs (AMD EPYC)."]}